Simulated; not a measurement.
{"formula": "SrIrPdGa2", "space_group": "I-4m2", "property": "optical response and colour of a metal", "method": {"name": "r²SCAN", "program": "dft", "known_error": "In our tests on 21 metals, its reflectance near 633 nm missed the measured one by 4 percentage points in the median, but by 19 to 28 in copper, TiN and AuAl₂, and in an earlier test by 38 in VN."}, "notes": ["The spectrum is that of independent particles, without local fields or spin–orbit coupling. The free electrons' damping isn't calculated, but taken as 0.1 eV. The transitions between bands are smeared by 0.1 eV, and their lifetimes, which would smooth peaks and dips, are left out.", "A reflectance is a flat surface's at normal incidence, and the colour is that of its mirror reflection in daylight. They and ε are means over polarisations. The film is free-standing and has that mean ε, and the sunlight is AM1.5G. The sphere is far smaller than the wavelength, and a value for a range is a mean over photon energy. The dip is the lowest clear local minimum from 390 to 750 nm, and its place is only rough.", "The lowest plasmon is taken as the first energy at which ε₁ rises through zero with an ε₂ under 2, or under 5 if that zero is sharp. The strongest peak of energy loss can lie far higher."], "values": {"unscreened_plasma_energy_of_free_electrons_eV": 4.23, "least_unscreened_plasma_energy_over_polarisations_eV": 3.73, "polarisation_of_plasmon_and_onset": "along c", "lowest_plasmon_eV": 6.35, "interband_onset_eV": null, "reflectance_percent": {"450 nm": 48, "550 nm": 61, "633 nm": 59, "650 nm": 58}, "permittivity_at_633_nm": {"ε1": -5.6, "ε2": 22}, "dip_in_reflectance": {"wavelength_nm": 740, "reflectance_percent": 54}, "interband_ε2": {"0.5 eV": 46, "0.75 eV": 35, "1 eV": 27, "1.25 eV": 21, "1.5 eV": 21, "2 eV": 21, "3 eV": 8.1, "5 eV": 4.3}, "plasmonic_quality_−ε1/ε2_at_633_nm": 0.26, "colour_CIELAB": {"L*": 81, "a*": -3, "b*": 10, "C*": 11}, "sunlight_absorbed_by_an_opaque_piece_percent": 41, "daylight_through_a_10_nm_film_percent": 28, "width_of_hyperbolic_range_eV": 0.0, "absorption_of_a_small_sphere_in_water_um2_per_um3": {"400 to 700 nm": 22, "700 to 1350 nm": 6.8}, "mean_interband_ε2_from_800_to_2500_nm": 29}, "structure": {"cell": {"a": 4.26, "c": 10.714}, "sites": [["Sr", "2a", 0, 0, 0], ["Ir", "2c", 0, 0.5, 0.25], ["Pd", "2d", 0, 0.5, 0.75], ["Ga", "4e", 0, 0, 0.3702]], "relaxed_in": "r²SCAN", "starting_structure": "a calculated one from the Alexandria database"}, "ground_state": {"method": "r²SCAN", "program": "dft", "energy_above_hull_meV_per_atom": 30, "magnetic_order": "none"}, "notes_on_the_results": {"notes": ["The free electrons' plasma energy is 4.23 eV (3.7 across c and 5.1 along c). The plasmon is given for light polarised along c, where the crystal conducts best. That polarisation's ε₁ first rises through zero at 1.73 eV, but with an ε₂ of 10 that is too damped to count as a plasmon. The lowest zero that is sharp, or has little loss, is the plasmon at 6.35 eV. By axis, the lowest plasmons are: none under 8 eV (a zero at 1.24 eV is too damped) across c and 6.35 eV (a zero at 1.73 eV is too damped) along c.", "For light polarised along c, the ε₂ of the transitions between bands is already over 1 at 0.3 eV, the lowest energy that is looked at, so no onset is given. A clear window, in which it stays under 1 just above the plasmon, is looked for only where the plasmon lies under 5 eV.", "At 633 nm, by axis, ε is −8.6 + 26i across c and 0.30 + 14i along c. Depending on the polarisation, it reflects 65% across c and 47% along c, a contrast of 17 points by the unrounded values.", "Between 0.5 and 5 eV, a small sphere of it in water absorbs with its most prominent peak at 4.86 eV, where its cross-section for each volume is 85 μm² per μm³ and ε is −1.2 + 3.8i for the polarisation that absorbs most. The sphere's plasmon needs ε₁ near −3.5 and a small ε₂.", "From 2.72 eV to 5.25 eV, ε₁ is negative for one polarisation and positive for another, and that is the widest of several such stretches. But to count as hyperbolic it has to be larger in size than ε₂ in both, and no such range is 0.05 eV wide. Within that stretch it comes nearest at 3.52 eV, where ε is −3.9 + 5.9i across c and 3.3 + 6.8i along c."]}, "run_times": {"this_property": ["r²SCAN single point with independent-particle optics (5 atoms, 576 k-points, 81 bands, k·p interpolation between the k-points): 85 s on 4 vCPUs (Intel Xeon)."]}}